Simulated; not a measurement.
{"formula": "MnAu5Bi", "space_group": "P4/mmm", "property": "magnetocrystalline anisotropy and orbital moments", "method": {"name": "r²SCAN with spin–orbit coupling, in the projected form, by second variation, summed by tetrahedra", "program": "dft", "known_error": "On 20 ferromagnetic metals in our tests, given their measured structures and orders, it had the measured easy direction for 16 and the anisotropy constant within a factor of two for 10, but another order can reverse its sign. r²SCAN has no unique form for spins that can tilt. On 60 random magnets with small cells, in the DFT code but with smearing, older PAW data and coarser k-meshes, the spin–orbit part in its multicollinear form, which we trust less, differed from the projected form's by a median of 21%, and had the other sign for 6. In the projected form, second variation came within 10% of self-consistent runs for 56 of the 58 of those that had both."}, "notes": ["In the calculated order, spins are opposed in half of the Mn–Mn pairs at 4.02 Å and in all at 5.69 Å. The real crystal's pattern can be another.", "With so heavy an element, second variation can be a third off a self-consistent result.", "The anisotropy is for 0 K, and includes the dipolar energy. We haven't tested the orbital moments against measurements.", "An element's sites are numbered as they come in the structure.", "The remaining notes are on the crystal's structure and ground state.", "r²SCAN can give a metal moments that are too large, or that the real one lacks, and can choose the wrong order."], "structure": {"cell": {"a": 4.025, "c": 8.711}, "sites": [["Mn", "1a", 0, 0, 0], ["Au", "1c", 0.5, 0.5, 0], ["Au", "4i", 0, 0.5, 0.2378], ["Bi", "1d", 0.5, 0.5, 0.5]], "relaxed_in": "r²SCAN", "starting_structure": "a calculated one from the Alexandria database"}, "values": {"anisotropy_constant_MJ_per_m3": -0.57, "anisotropy_energy_meV_per_magnetic_atom": -0.5, "easy_plane_at_right_angles_to": "c", "direction_is_clear_of_the_k_point_error": true, "orbital_moments_μB": {"spins along c": {"Mn": -0.005, "Au2": 0.01}, "spins along b": {"Mn": -0.015, "Au2": 0.012}}}, "ground_state": {"method": "r²SCAN", "program": "dft", "energy_above_hull_meV_per_atom": 77, "magnetic_order": "antiferromagnetic"}, "notes_on_the_results": {"notes": ["Spin–orbit coupling is added to the collinear state by second variation. In r²SCAN the spin moments within atomic spheres are Mn ±4.37; Au2 ±0.03 and 0.00 μB.", "The spins lie in the plane at right angles to c. Along c they cost 0.50 meV per magnetic atom more, so K = −0.57 MJ/m³, to within about 0.05 from the k-points and how they are summed. The order has less symmetry than the crystal, and this is for the domain whose spins are reversed by the shortest step along b and kept by that along a.", "In meV per magnetic atom, the energy along b less that along c is made of −0.55 from spin–orbit coupling in second variation with smearing, +0.00 from removing the smearing and +0.06 from the dipolar fields between the atoms (without a sample's shape). Half the change in each element's spin–orbit energy is Mn +0.10, Au −0.53, Bi +0.00. That splits what two elements cause together equally between them, and would add up to the first part if second order were exact.", "Orbital moments are means over a site's atoms, projected on orthogonalised (Löwdin) atomic orbitals, in second variation, and positive where parallel to the atom's spin.", "The dipolar part is summed over the spin density of the run without spin–orbit coupling. It leaves out each atom's field on itself, taking an atom to be all the points that lie nearest to it.", "In its projected form, r²SCAN sees the spin density only along the direction that is being tested, so a tilt of the spins away from that direction has no exchange field.", "The finest k-mesh has 4,050 points. The directions' energies are summed on it by tetrahedra, which have no smearing but converge more slowly with the k-mesh. The density, the spin and orbital moments and the elements' shares have a Gaussian smearing of 0.1 eV. The PAW data and the cutoff, of 528 eV, are the defaults of the DFT code."]}, "run_times": {"this_property": ["r²SCAN single point (14 atoms, 150 k-points, spin-polarised): 36 s on 8 vCPUs (Intel Xeon).", "NumPy and SciPy, dipolar sum over the spin density: 8 s on 8 vCPUs (Intel Xeon).", "r²SCAN single point with force-theorem magnetic anisotropy, continued from the converged state, 2 runs (14 atoms, 150 k-points, spin-polarised): 5.5 min (1,200-point k-mesh for the non-self-consistent bands) and 12 min (4,050-point k-mesh for the non-self-consistent bands) on 8 vCPUs (Intel Xeon).", "Together these used 2.4 vCPU-hours."]}}